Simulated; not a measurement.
{"conductor": "WC (WC type)", "space_group": "P-6m2 (187)", "shape": "a free-standing (11-20) film", "atoms_in_the_bare_cut's_repeat": "W12C12", "nominal_thickness_nm_at_r²SCAN's_lattice": 1.75, "series": ["The (11-20) films of WC (WC type)", "Conductors' bare films of about 1.8 nm in thickness"], "about": "The ballistic conductance counts the channels that are open along the current, with the atoms at rest. It's the most that this perfect periodic structure could pass, with ideal contacts, and isn't a resistivity: a real line conducts far less once it's longer than a mean free path, and roughness can scatter its surface's states most.", "method": "Plane-wave PAW DFT in VASP, in r²SCAN, PBEsol, RPBE and PBEsol+SOC, at 450 eV, with the datasets C and W_sv, about 15 Å of vacuum and no dipole correction. The structure is r²SCAN's, and in PBEsol and RPBE it's scaled evenly to that method's own bulk volume, without being relaxed again. PBEsol+SOC adds spin–orbit coupling to PBEsol's converged potential, without further self-consistency. The self-consistent run, which gives the work function, has a Gaussian smearing of 0.06 eV, and k-points that span 60 Å or more. In its fixed potential we took the bands and their slopes at 252 k-points in r²SCAN. Our own script then continued each level linearly across its cell of that mesh, found the chemical potential at 300 K, and averaged the number of open channels over the electrons' energies. The bulk's values are calculated likewise, along the same direction. The nominal thickness is that of a layer that holds the conductor's atoms at the bulk's mean volume for an atom. The excess energy is at 0 K, over as much of the bulk crystal as its atoms make. 1 fΩ m² is 10⁻¹⁵ Ω m², and one quantum is 77.5 µS.", "structure_found_by": "It's a flat cut through the crystal. It keeps r²SCAN's bulk lattice along its plane, in the shortest repeat. PBEsol relaxed all its atoms, both as cut and from a shaken start with no symmetry. The shaken one ended no lower, to within 8 meV, so r²SCAN then relaxed the other. Longer repeats and other packings weren't searched, so it needn't be the lowest form, and a real film might reconstruct or break up. r²SCAN's relaxation has 0.1 eV of smearing, and k-points that span 40 Å or more. With those it also tried a start with parallel moments and one with mixed signs. The cell is 0.016 eV lower with moments, so it was relaxed again with them, and the other methods start from those. Each method's final run also started from larger moments, whose state is taken, with no further relaxation, if it's over 3 meV lower. Another magnetic order may be lower still.", "tests": "Our sums gave free electrons' exact conductance within 1% in one, two and three dimensions, but they can miscount at a node or a small gap, usually upwards, unless the mesh there is very fine. Several metals' bulk conductances are within about 1% of those that a second code, our DFT code, gave by another method, and CoSi's and CuAl2's within 3%. A finer mesh moved most tested bulks' by at most about 1%. In seven films, of Cu, Ru, Mo, NiAl, MoP, CoSi and NbAs, a cutoff of 600 eV, 5 Å more vacuum, denser k-points or a finer mesh for the bands moved r²SCAN's conductance by at most 1.1%, its excess energy by 0.4% and its work function by 0.03 eV (0.7%). ", "lab_check": "The conductance hasn't been checked against measurements. The work functions missed our check, on 24 clean faces of ten elements, in films of 1.5 nm or more, against Derry, Kern and Worth's recommended values (as arXiv:1902.07811 quotes them). On average r²SCAN's were 0.28 eV (5.9%) off, PBEsol's 0.20 eV (4.2%) and RPBE's 0.41 eV (8.7%), mostly too low, where our mark was 5%. Their changes between faces were 38 to 43% off, against a mark of 35%, though about 89% had the right sign.", "doubts": ["Some of these results are doubtful; see the notes after them."], "results": {"r²SCAN": {"ballistic_conductance_along": {"[0001]": {"in_quanta_of_2e2_over_h_per_nm_of_width": 7.84, "per_area_of_the_cross_section_per_fOhm_m2": 0.347, "the_bulk's_per_fOhm_m2": 0.221, "over_the_bulk's": 1.57, "quanta_with_the_chemical_potential_shifted_by_eV": {"-0.2": 7.81, "-0.1": 7.71, "+0.1": 8.65, "+0.2": 8.79}, "percent_in_the_up_spin": 62, "conductivity_over_the_bulk's_if_all_states_had_one_lifetime": 1.23}, "[1-100]": {"in_quanta_of_2e2_over_h_per_nm_of_width": 6.3, "per_area_of_the_cross_section_per_fOhm_m2": 0.279, "the_bulk's_per_fOhm_m2": 0.264, "over_the_bulk's": 1.06, "quanta_with_the_chemical_potential_shifted_by_eV": {"-0.2": 6.75, "-0.1": 6.46, "+0.1": 6.05, "+0.2": 5.79}, "percent_in_the_up_spin": 56, "conductivity_over_the_bulk's_if_all_states_had_one_lifetime": 0.81}}, "density_of_states_at_the_chemical_potential_per_eV_and_atom_of_the_conductor": 0.194, "the_bulk's_density_of_states": 0.135, "work_function_eV": 4.8, "excess_energy_eV_per_atom": 0.298, "excess_energy_per_nominal_surface_J_m2": 4.0, "moments_in_the_atoms'_spheres_muB": {"least": -0.02, "most": 0.16, "sum": 0.26}}, "PBEsol": {"lengths_scaled_by": 0.9952, "ballistic_conductance_along": {"[0001]": {"in_quanta_of_2e2_over_h_per_nm_of_width": 8.32, "per_area_of_the_cross_section_per_fOhm_m2": 0.37, "the_bulk's_per_fOhm_m2": 0.245, "over_the_bulk's": 1.51, "quanta_with_the_chemical_potential_shifted_by_eV": {"-0.2": 6.99, "-0.1": 7.3, "+0.1": 10.6, "+0.2": 10.6}, "conductivity_over_the_bulk's_if_all_states_had_one_lifetime": 1.03}, "[1-100]": {"in_quanta_of_2e2_over_h_per_nm_of_width": 6.48, "per_area_of_the_cross_section_per_fOhm_m2": 0.288, "the_bulk's_per_fOhm_m2": 0.303, "over_the_bulk's": 0.951, "quanta_with_the_chemical_potential_shifted_by_eV": {"-0.2": 6.71, "-0.1": 6.52, "+0.1": 7.12, "+0.2": 6.69}, "conductivity_over_the_bulk's_if_all_states_had_one_lifetime": 0.667}}, "density_of_states_at_the_chemical_potential_per_eV_and_atom_of_the_conductor": 0.258, "the_bulk's_density_of_states": 0.15, "work_function_eV": 4.71, "excess_energy_eV_per_atom": 0.308, "excess_energy_per_nominal_surface_J_m2": 4.17, "moments_in_the_atoms'_spheres_muB": "none"}, "RPBE": {"lengths_scaled_by": 1.0065, "ballistic_conductance_along": {"[0001]": {"in_quanta_of_2e2_over_h_per_nm_of_width": 7.91, "per_area_of_the_cross_section_per_fOhm_m2": 0.348, "the_bulk's_per_fOhm_m2": 0.229, "over_the_bulk's": 1.52, "quanta_with_the_chemical_potential_shifted_by_eV": {"-0.2": 6.56, "-0.1": 6.95, "+0.1": 10.0, "+0.2": 10.3}, "conductivity_over_the_bulk's_if_all_states_had_one_lifetime": 1.04}, "[1-100]": {"in_quanta_of_2e2_over_h_per_nm_of_width": 6.22, "per_area_of_the_cross_section_per_fOhm_m2": 0.274, "the_bulk's_per_fOhm_m2": 0.275, "over_the_bulk's": 0.995, "quanta_with_the_chemical_potential_shifted_by_eV": {"-0.2": 6.32, "-0.1": 6.06, "+0.1": 7.01, "+0.2": 6.64}, "conductivity_over_the_bulk's_if_all_states_had_one_lifetime": 0.724}}, "density_of_states_at_the_chemical_potential_per_eV_and_atom_of_the_conductor": 0.258, "the_bulk's_density_of_states": 0.151, "work_function_eV": 4.48, "excess_energy_eV_per_atom": 0.265, "excess_energy_per_nominal_surface_J_m2": 3.5, "moments_in_the_atoms'_spheres_muB": "none", "another_state_of_the_spins": {"from": "larger starting moments", "the_cell's_energy_over_the_state_above_eV": 0.0, "moments_muB": {"least": -0.01, "most": 0.09, "sum": 0.16}}}, "PBEsol+SOC": {"lengths_scaled_by": 0.9952, "ballistic_conductance_along": {"[0001]": {"in_quanta_of_2e2_over_h_per_nm_of_width": 8.16, "per_area_of_the_cross_section_per_fOhm_m2": 0.363, "the_bulk's_per_fOhm_m2": 0.239, "over_the_bulk's": 1.52, "quanta_with_the_chemical_potential_shifted_by_eV": {"-0.2": 6.98, "-0.1": 7.36, "+0.1": 9.5, "+0.2": 9.98}, "conductivity_over_the_bulk's_if_all_states_had_one_lifetime": 1.06}, "[1-100]": {"in_quanta_of_2e2_over_h_per_nm_of_width": 6.12, "per_area_of_the_cross_section_per_fOhm_m2": 0.272, "the_bulk's_per_fOhm_m2": 0.298, "over_the_bulk's": 0.914, "quanta_with_the_chemical_potential_shifted_by_eV": {"-0.2": 6.3, "-0.1": 5.96, "+0.1": 6.47, "+0.2": 6.6}, "conductivity_over_the_bulk's_if_all_states_had_one_lifetime": 0.606}}, "density_of_states_at_the_chemical_potential_per_eV_and_atom_of_the_conductor": 0.268, "the_bulk's_density_of_states": 0.156}}, "agreement_on_the_conductance_per_area": {"[0001]": {"range_across_methods_as_percent_of_their_mean": 7, "it_is": "above the bulk's in every method"}, "[1-100]": {"range_across_methods_as_percent_of_their_mean": 6, "it_is": "above the bulk's in some methods, and below it in others"}}, "inside_the_film": {"about": "In r²SCAN. The shares of the conductance along [0001] weigh each state by its projections on the atoms' spheres, which favour d orbitals.", "layers": 12, "spacings_of_the_top_layers_in_the_bulk_and_here_A": [[1.458, 1.318], [1.458, 1.473], [1.458, 1.451]], "percent_of_the_conductance_by_layer_from_the_top": [["WC", 19.7], ["WC", 11.2], ["WC", 8.5], ["WC", 4.0], ["WC", 3.6], ["WC", 2.9], ["WC", 2.9], ["WC", 3.6], ["WC", 4.0], ["WC", 8.5], ["WC", 11.2], ["WC", 19.7]]}, "structure_in_r²SCAN": {"repeat_A": [[2.8405, 0.0, 0.0], [0.0, 5.0513, 0.0]], "currents'_directions": {"[0001]": [1.0, 0.0, 0.0], "[1-100]": [0.0, 1.0, 0.0]}, "atoms_A": [["C", 1.42, 4.08, 7.642], ["W", 0.0, 2.621, 7.585], ["C", 1.42, 1.668, 8.929], ["W", 0.0, -0.002, 8.933], ["C", 1.42, 4.213, 10.405], ["W", 0.0, 2.527, 10.403], ["C", 1.42, 1.691, 11.858], ["W", 0.0, 0.008, 11.852], ["C", 1.42, 4.215, 13.31], ["W", 0.0, 2.533, 13.314], ["C", 1.42, 1.693, 14.772], ["W", 0.0, 0.009, 14.77], ["C", 1.42, 4.218, 16.228], ["W", 0.0, 2.535, 16.23], ["C", 1.42, 1.69, 17.69], ["W", 0.0, 0.007, 17.686], ["C", 1.42, 4.217, 19.142], ["W", 0.0, 2.534, 19.148], ["C", 1.42, 1.687, 20.595], ["W", 0.0, 0.001, 20.597], ["C", 1.42, 4.194, 22.071], ["W", 0.0, 2.524, 22.067], ["C", 1.42, 1.554, 23.358], ["W", 0.0, 0.095, 23.415]], "their_moments_muB": [-0.02, 0.16, 0.0, 0.0, 0.0, -0.01, 0.0, 0.0, 0.0, 0.0, 0.0, 0.0, 0.0, 0.0, 0.0, 0.0, 0.0, 0.0, 0.0, -0.01, 0.0, 0.0, -0.02, 0.16]}, "notes_on_the_results": {"doubts": ["It has moments in r²SCAN, unlike the bulk in these runs. r²SCAN tends to overestimate a metal's moments, so they may be too large or spurious.", "The methods differ by over half on the largest moment, which is part of their spread.", "In RPBE two starts ended in different states of the spins. "]}, "run_times": ["r²SCAN relaxation of a bulk crystal, in VASP, 2 runs (2 atoms): 16 to 41 s each on 16 vCPUs (AMD EPYC, Intel Xeon).", "r²SCAN bands of a bulk crystal, in VASP (2 atoms): 1,062 s on 16 vCPUs (AMD EPYC).", "PBEsol relaxation of a bulk crystal, in VASP, 2 runs (2 atoms): 11 to 50 s each on 16 vCPUs (AMD EPYC, Intel Xeon).", "PBEsol bands of a bulk crystal, in VASP (2 atoms): 257 s on 16 vCPUs (AMD EPYC).", "RPBE relaxation of a bulk crystal, in VASP, 2 runs (2 atoms): 10 to 38 s each on 16 vCPUs (AMD EPYC, Intel Xeon).", "RPBE bands of a bulk crystal, in VASP (2 atoms): 310 s on 16 vCPUs (AMD EPYC).", "PBEsol bands with spin–orbit coupling of a bulk crystal, in VASP (2 atoms): 1,563 s on 16 vCPUs (AMD EPYC).", "PBEsol relaxation of a film, in VASP, 2 runs (24 atoms): 865 to 1,979 s each on 16 vCPUs (AMD EPYC, Intel Xeon).", "r²SCAN relaxation of a film, in VASP, 2 runs (24 atoms): 3,105 to 6,394 s each on 16 vCPUs (AMD EPYC, Intel Xeon).", "r²SCAN single point of a film, in VASP, 3 runs (24 atoms): 2,984 to 4,762 s each on 16 vCPUs (Intel Xeon).", "r²SCAN bands of a film, in VASP (24 atoms): 9,887 s on 16 vCPUs (AMD EPYC).", "r²SCAN single point of a bulk crystal, in VASP (2 atoms): 112 s on 16 vCPUs (Intel Xeon).", "PBEsol bands of a film, in VASP (24 atoms): 6,560 s on 16 vCPUs (AMD EPYC).", "PBEsol single point of a film, in VASP (24 atoms): 1,603 s on 16 vCPUs (Intel Xeon).", "PBEsol single point of a bulk crystal, in VASP (2 atoms): 64 s on 16 vCPUs (Intel Xeon).", "RPBE bands of a film, in VASP (24 atoms): 7,192 s on 16 vCPUs (AMD EPYC).", "RPBE single point of a film, in VASP (24 atoms): 1,965 s on 16 vCPUs (Intel Xeon).", "RPBE single point of a bulk crystal, in VASP (2 atoms): 48 s on 16 vCPUs (AMD EPYC).", "PBEsol bands with spin–orbit coupling of a film, in VASP (24 atoms): 9,187 s on 16 vCPUs (Intel Xeon)."]}